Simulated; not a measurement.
{"series": "O on the dangling bonds in a stack of HfO₂/SiO₂ on Si(001)", "what_changes": "the site", "about": "These values are gathered from the members' own records, and the series may have further members that aren't given here. A pair of members is compared in the methods that have both. The methods disagree on it if two put it in opposite orders, each by more than any stated margin, and it's otherwise too close to tell if one is within that margin. Signs are counted likewise. A percentage is null where the mean size is within the margin. Agreement between methods doesn't show that they're right.", "quantities": [{"quantity": "the binding energy against the free atoms or radicals, in eV, with the Fermi level at mid-gap in Si", "methods_and_checks": ["Plane-wave PAW DFT, with waves that fade out about a cutoff of 510 eV and end at 561, the one k-point (¼, ¼, ¼) and 0.01 eV of Gaussian smearing. The meta-GGA r²SCAN and the screened hybrid HSE06 each relaxed all the atoms, at a fixed lattice. The learned potential PET-MAD proposed the forms. Each defect is in its lowest held charge, and a group such as OH is whole unless a note says otherwise. A layer's band edges are calculated apart, in the same functional on a k-mesh, and lined up by the potential at its inner atoms. They are the bulk material's, and lack a thin layer's confinement, though a monolayer's are those of the lone sheet. A crystal's have r²SCAN's shift from spin–orbit coupling, which nothing else has, and a glass's lie in the tails of its bands. Against 10 measured activation energies of H₂'s reaction with dangling bonds and of the H's loss, with zero-point terms, HSE06 was 0.35 eV off on average (16% of their size). That missed our marks, but beat predicting no change between like cases. The others' mean misses were: HISS 0.36 eV (17%), r²SCAN 0.39 eV (18%). At the Si and Ge of a channel, its barriers counted from H₂ in the gas were on average 0.33 eV too low (21%), and its energies to free an H atom 0.48 eV too high (18%). Some of the measured barriers count from H₂ dissolved in the oxide, which could move that first error by 0.1 eV (6%) either way. Those are all in Si, SiGe, SiC or SiO₂, and no other material's, passivant's or step's energy was checked. r²SCAN's anharmonic X–H stretches were on average 2.6% from 12 measured ones, some of them on free surfaces. That failed our check, as it did no better between like cases than predicting no change. Against 10 measured levels of dangling bonds at Si and SiC under SiO₂, HSE06 was 0.58 eV off on average (28% of the gap). That failed our check, as it did no better between like cases than predicting no change. On Si its +1/0 levels were on average 0.31 eV too low (28%), and its 0/−1 levels 0.13 eV too high (12%). On SiC those of a C adatom over a second-layer C, which may not be the measured centre, were 2.01 eV too high (62%). Against 46 measured levels of main-group defects in bulk crystals, placed in the middle of such stacks' channels, HSE06 gave a value for 43, and was 0.13 eV off on average (7% of the gap). That missed our marks, but beat predicting no change between like cases. Against 24 measured levels of transition metals placed likewise, HSE06 was 0.18 eV off on average (13% of the gap). That passed our check. Against 9 measured levels in insulators, which are less surely assigned, HSE06 gave a value for 7, and was 0.54 eV off on average (8% of the insulator's calculated gap), mostly too low. That missed our marks, but beat predicting no change between like cases. Against 36 measured valence offsets at insulators, HSE06 was 0.73 eV off on average (36% of their size), mostly too low. That missed our marks, but beat predicting no change between like cases. HSE06's isotropic hyperfine couplings were a median of 22% from 9 measured ones. That missed our marks, but beat predicting no change between like cases. For HfO₂/SiO₂ on Si(001), the HSE06 barrier for holes from Si into amorphous SiO₂, as a mean over its interfaces, is 0.61 eV (14%) under the median of 4 laboratories' measurements. For HfO₂/SiO₂ on Si(001), the HSE06 barrier for holes from amorphous HfO₂ into amorphous SiO₂, as a mean over its interfaces, is 0.54 eV (53%) under the median of 2 laboratories' measurements. For HfO₂/SiO₂ on Si(001), the HSE06 barrier for electrons from the valence edge of Si into amorphous SiO₂, as a mean over its interfaces, is 0.63 eV (15%) under the median of 2 laboratories' measurements. "], "members": [{"member": "a dangling bond on Si, backed by two Si and one O, at H102, 0.6 Å into the Si from interface 1, the upper (001) face of Si under SiO₂", "note": "At mid-gap HSE06 has the charge 0 when bare, and +1 with the passivant. The stack was built round an H atom at this site, so a larger passivant may have less room than one that was there as the insulator grew. In HSE06 the passivant isn't only a cap, as it also bonds to other atoms: in charge +1, Si81; in charge −1, Si217. Such a charge's energies aren't those of one bond. With the passivant: In HSE06's charge +1 every held start rebonded, so that the defect left the site at which it was made, or spread into the glass. A level to a charge that stayed includes that rearrangement, which needn't be undone when the carrier returns.", "HSE06": 6.55, "HISS": 6.6, "r²SCAN": 6.74}, {"member": "a dangling bond on Si, backed by two Si and one O, at H114, 0.5 Å into the Si from interface 4, the lower (001) face of Si under SiO₂", "note": "At mid-gap HSE06 has the charge 0 when bare, and −1 with the passivant. The stack was built round an H atom at this site, so a larger passivant may have less room than one that was there as the insulator grew. In HSE06 the passivant isn't only a cap, as it also bonds to other atoms: in charge −1, Si185. Such a charge's energies aren't those of one bond. With the passivant: In HSE06 these atoms have left their sites in the clean stack, by up to 1.5 Å: in charge −1, Si185. The energies and levels of such a charge include that rearrangement.", "HSE06": 6.25, "HISS": 6.1, "r²SCAN": 6.6}], "agreement": {"margin": 0.05, "all methods": {"on_each_member's_sign": {"agree": 2, "disagree": 0}, "on_each_pair's_order": {"agree": 1, "disagree": 0}}, "HISS against HSE06": {"on_each_member's_sign": {"agree": 2, "disagree": 0}, "on_each_pair's_order": {"agree": 1, "disagree": 0}, "mean_difference": -0.05, "mean_absolute_difference_as_percent_of_the_mean_size": 1.6, "mean_absolute_difference_in_changes_between_members_as_percent_of_their_mean_size": 66.7}, "r²SCAN against HSE06": {"on_each_member's_sign": {"agree": 2, "disagree": 0}, "on_each_pair's_order": {"agree": 1, "disagree": 0}, "mean_difference": 0.27, "mean_absolute_difference_as_percent_of_the_mean_size": 4.2, "mean_absolute_difference_in_changes_between_members_as_percent_of_their_mean_size": 53.3}}}, {"quantity": "the energy that passivation takes up, in eV, with atoms exchanged with their elements and the Fermi level at mid-gap in Si", "methods_and_checks": ["Plane-wave PAW DFT, with waves that fade out about a cutoff of 510 eV and end at 561, the one k-point (¼, ¼, ¼) and 0.01 eV of Gaussian smearing. The meta-GGA r²SCAN and the screened hybrid HSE06 each relaxed all the atoms, at a fixed lattice. The learned potential PET-MAD proposed the forms. Each defect is in its lowest held charge, and a group such as OH is whole unless a note says otherwise. A layer's band edges are calculated apart, in the same functional on a k-mesh, and lined up by the potential at its inner atoms. They are the bulk material's, and lack a thin layer's confinement, though a monolayer's are those of the lone sheet. A crystal's have r²SCAN's shift from spin–orbit coupling, which nothing else has, and a glass's lie in the tails of its bands. Against 10 measured activation energies of H₂'s reaction with dangling bonds and of the H's loss, with zero-point terms, HSE06 was 0.35 eV off on average (16% of their size). That missed our marks, but beat predicting no change between like cases. The others' mean misses were: HISS 0.36 eV (17%), r²SCAN 0.39 eV (18%). At the Si and Ge of a channel, its barriers counted from H₂ in the gas were on average 0.33 eV too low (21%), and its energies to free an H atom 0.48 eV too high (18%). Some of the measured barriers count from H₂ dissolved in the oxide, which could move that first error by 0.1 eV (6%) either way. Those are all in Si, SiGe, SiC or SiO₂, and no other material's, passivant's or step's energy was checked. r²SCAN's anharmonic X–H stretches were on average 2.6% from 12 measured ones, some of them on free surfaces. That failed our check, as it did no better between like cases than predicting no change. Against 10 measured levels of dangling bonds at Si and SiC under SiO₂, HSE06 was 0.58 eV off on average (28% of the gap). That failed our check, as it did no better between like cases than predicting no change. On Si its +1/0 levels were on average 0.31 eV too low (28%), and its 0/−1 levels 0.13 eV too high (12%). On SiC those of a C adatom over a second-layer C, which may not be the measured centre, were 2.01 eV too high (62%). Against 46 measured levels of main-group defects in bulk crystals, placed in the middle of such stacks' channels, HSE06 gave a value for 43, and was 0.13 eV off on average (7% of the gap). That missed our marks, but beat predicting no change between like cases. Against 24 measured levels of transition metals placed likewise, HSE06 was 0.18 eV off on average (13% of the gap). That passed our check. Against 9 measured levels in insulators, which are less surely assigned, HSE06 gave a value for 7, and was 0.54 eV off on average (8% of the insulator's calculated gap), mostly too low. That missed our marks, but beat predicting no change between like cases. Against 36 measured valence offsets at insulators, HSE06 was 0.73 eV off on average (36% of their size), mostly too low. That missed our marks, but beat predicting no change between like cases. HSE06's isotropic hyperfine couplings were a median of 22% from 9 measured ones. That missed our marks, but beat predicting no change between like cases. For HfO₂/SiO₂ on Si(001), the HSE06 barrier for holes from Si into amorphous SiO₂, as a mean over its interfaces, is 0.61 eV (14%) under the median of 4 laboratories' measurements. For HfO₂/SiO₂ on Si(001), the HSE06 barrier for holes from amorphous HfO₂ into amorphous SiO₂, as a mean over its interfaces, is 0.54 eV (53%) under the median of 2 laboratories' measurements. For HfO₂/SiO₂ on Si(001), the HSE06 barrier for electrons from the valence edge of Si into amorphous SiO₂, as a mean over its interfaces, is 0.63 eV (15%) under the median of 2 laboratories' measurements. "], "members": [{"member": "a dangling bond on Si, backed by two Si and one O, at H102, 0.6 Å into the Si from interface 1, the upper (001) face of Si under SiO₂", "note": "At mid-gap HSE06 has the charge 0 when bare, and +1 with the passivant. The stack was built round an H atom at this site, so a larger passivant may have less room than one that was there as the insulator grew. In HSE06 the passivant isn't only a cap, as it also bonds to other atoms: in charge +1, Si81; in charge −1, Si217. Such a charge's energies aren't those of one bond. With the passivant: In HSE06's charge +1 every held start rebonded, so that the defect left the site at which it was made, or spread into the glass. A level to a charge that stayed includes that rearrangement, which needn't be undone when the carrier returns.", "HSE06": -3.83, "HISS": -4.06, "r²SCAN": -3.91}, {"member": "a dangling bond on Si, backed by two Si and one O, at H114, 0.5 Å into the Si from interface 4, the lower (001) face of Si under SiO₂", "note": "At mid-gap HSE06 has the charge 0 when bare, and −1 with the passivant. The stack was built round an H atom at this site, so a larger passivant may have less room than one that was there as the insulator grew. In HSE06 the passivant isn't only a cap, as it also bonds to other atoms: in charge −1, Si185. Such a charge's energies aren't those of one bond. With the passivant: In HSE06 these atoms have left their sites in the clean stack, by up to 1.5 Å: in charge −1, Si185. The energies and levels of such a charge include that rearrangement.", "HSE06": -3.53, "HISS": -3.57, "r²SCAN": -3.77}], "agreement": {"margin": 0.05, "all methods": {"on_each_member's_sign": {"agree": 2, "disagree": 0}, "on_each_pair's_order": {"agree": 1, "disagree": 0}}, "HISS against HSE06": {"on_each_member's_sign": {"agree": 2, "disagree": 0}, "on_each_pair's_order": {"agree": 1, "disagree": 0}, "mean_difference": -0.135, "mean_absolute_difference_as_percent_of_the_mean_size": 3.7, "mean_absolute_difference_in_changes_between_members_as_percent_of_their_mean_size": 63.3}, "r²SCAN against HSE06": {"on_each_member's_sign": {"agree": 2, "disagree": 0}, "on_each_pair's_order": {"agree": 1, "disagree": 0}, "mean_difference": -0.16, "mean_absolute_difference_as_percent_of_the_mean_size": 4.3, "mean_absolute_difference_in_changes_between_members_as_percent_of_their_mean_size": 53.3}}}, {"quantity": "the level 0/−1 with the passivant, in eV over the valence edge of Si", "methods_and_checks": ["Plane-wave PAW DFT, with waves that fade out about a cutoff of 510 eV and end at 561, the one k-point (¼, ¼, ¼) and 0.01 eV of Gaussian smearing. The meta-GGA r²SCAN and the screened hybrid HSE06 each relaxed all the atoms, at a fixed lattice. The learned potential PET-MAD proposed the forms. Each defect is in its lowest held charge, and a group such as OH is whole unless a note says otherwise. A layer's band edges are calculated apart, in the same functional on a k-mesh, and lined up by the potential at its inner atoms. They are the bulk material's, and lack a thin layer's confinement, though a monolayer's are those of the lone sheet. A crystal's have r²SCAN's shift from spin–orbit coupling, which nothing else has, and a glass's lie in the tails of its bands. Against 10 measured activation energies of H₂'s reaction with dangling bonds and of the H's loss, with zero-point terms, HSE06 was 0.35 eV off on average (16% of their size). That missed our marks, but beat predicting no change between like cases. The others' mean misses were: HISS 0.36 eV (17%), r²SCAN 0.39 eV (18%). At the Si and Ge of a channel, its barriers counted from H₂ in the gas were on average 0.33 eV too low (21%), and its energies to free an H atom 0.48 eV too high (18%). Some of the measured barriers count from H₂ dissolved in the oxide, which could move that first error by 0.1 eV (6%) either way. Those are all in Si, SiGe, SiC or SiO₂, and no other material's, passivant's or step's energy was checked. r²SCAN's anharmonic X–H stretches were on average 2.6% from 12 measured ones, some of them on free surfaces. That failed our check, as it did no better between like cases than predicting no change. Against 10 measured levels of dangling bonds at Si and SiC under SiO₂, HSE06 was 0.58 eV off on average (28% of the gap). That failed our check, as it did no better between like cases than predicting no change. On Si its +1/0 levels were on average 0.31 eV too low (28%), and its 0/−1 levels 0.13 eV too high (12%). On SiC those of a C adatom over a second-layer C, which may not be the measured centre, were 2.01 eV too high (62%). Against 46 measured levels of main-group defects in bulk crystals, placed in the middle of such stacks' channels, HSE06 gave a value for 43, and was 0.13 eV off on average (7% of the gap). That missed our marks, but beat predicting no change between like cases. Against 24 measured levels of transition metals placed likewise, HSE06 was 0.18 eV off on average (13% of the gap). That passed our check. Against 9 measured levels in insulators, which are less surely assigned, HSE06 gave a value for 7, and was 0.54 eV off on average (8% of the insulator's calculated gap), mostly too low. That missed our marks, but beat predicting no change between like cases. Against 36 measured valence offsets at insulators, HSE06 was 0.73 eV off on average (36% of their size), mostly too low. That missed our marks, but beat predicting no change between like cases. HSE06's isotropic hyperfine couplings were a median of 22% from 9 measured ones. That missed our marks, but beat predicting no change between like cases. For HfO₂/SiO₂ on Si(001), the HSE06 barrier for holes from Si into amorphous SiO₂, as a mean over its interfaces, is 0.61 eV (14%) under the median of 4 laboratories' measurements. For HfO₂/SiO₂ on Si(001), the HSE06 barrier for holes from amorphous HfO₂ into amorphous SiO₂, as a mean over its interfaces, is 0.54 eV (53%) under the median of 2 laboratories' measurements. For HfO₂/SiO₂ on Si(001), the HSE06 barrier for electrons from the valence edge of Si into amorphous SiO₂, as a mean over its interfaces, is 0.63 eV (15%) under the median of 2 laboratories' measurements. "], "members": [{"member": "a dangling bond on Si, backed by two Si and one O, at H102, 0.6 Å into the Si from interface 1, the upper (001) face of Si under SiO₂", "note": "In HSE06 these two charges are never the lowest together. The stack was built round an H atom at this site, so a larger passivant may have less room than one that was there as the insulator grew. In HSE06 the passivant isn't only a cap, as it also bonds to other atoms: in charge +1, Si81; in charge −1, Si217. Such a charge's energies aren't those of one bond. With the passivant: In HSE06's charge +1 every held start rebonded, so that the defect left the site at which it was made, or spread into the glass. A level to a charge that stayed includes that rearrangement, which needn't be undone when the carrier returns.", "HSE06": -0.14, "HISS": -0.07, "TASK": -0.14, "r²SCAN": -0.2}, {"member": "a dangling bond on Si, backed by two Si and one O, at H114, 0.5 Å into the Si from interface 4, the lower (001) face of Si under SiO₂", "note": "The stack was built round an H atom at this site, so a larger passivant may have less room than one that was there as the insulator grew. In HSE06 the passivant isn't only a cap, as it also bonds to other atoms: in charge −1, Si185. Such a charge's energies aren't those of one bond. With the passivant: In HSE06 these atoms have left their sites in the clean stack, by up to 1.5 Å: in charge −1, Si185. The energies and levels of such a charge include that rearrangement.", "HSE06": -0.29, "HISS": -0.22, "TASK": -0.27, "r²SCAN": -0.34}], "agreement": {"margin": 0.05, "HISS against HSE06": {"on_each_member's_sign": {"agree": 2, "disagree": 0}, "on_each_pair's_order": {"agree": 1, "disagree": 0}, "mean_difference": 0.07, "mean_absolute_difference_as_percent_of_the_mean_size": 32.6, "mean_absolute_difference_in_changes_between_members_as_percent_of_their_mean_size": 0.0}, "TASK against HSE06": {"on_each_member's_sign": {"agree": 2, "disagree": 0}, "on_each_pair's_order": {"agree": 1, "disagree": 0}, "mean_difference": 0.01, "mean_absolute_difference_as_percent_of_the_mean_size": 4.7, "mean_absolute_difference_in_changes_between_members_as_percent_of_their_mean_size": 13.3}, "r²SCAN against HSE06": {"on_each_member's_sign": {"agree": 2, "disagree": 0}, "on_each_pair's_order": {"agree": 1, "disagree": 0}, "mean_difference": -0.055, "mean_absolute_difference_as_percent_of_the_mean_size": 25.6, "mean_absolute_difference_in_changes_between_members_as_percent_of_their_mean_size": 6.7}}}]}